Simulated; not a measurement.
{"material": "amorphous Y₀.₉B₀.₁O₁.₅ on GaN", "family": "amorphous insulators on GaN and silicon carbide", "design": {"channel": "GaN", "host": "Y", "guest": "B", "share": 0.1, "nitrogen": 0}, "what": "one periodic stack of amorphous Y₀.₉B₀.₁O₁.₅ and GaN(0001), with two interfaces", "formula": "Ga120Y38B4H18N120O72", "method": "Quenched from the melt with the learned potential PET-MAD, and partly relaxed in r²SCAN with the channel's inner planes held. The barriers use this stack's line-up, HSE06 edges for the channel, and dielectric-dependent PBE0 edges for the vibrating glass. The channel is two mirrored halves, whose backs are capped with hydrogen and face each other across a gap.", "check_against_measurements": {"summary": "Barriers for holes were compared with 18 photoemission values from three groups, mostly of simple oxides on GaN. A change of insulator within one group's values was 0.63 eV off, against 1.03 eV for predicting no change, but among the metal oxides alone it was hardly better than predicting no change. Barriers for electrons failed the same check (1.6 eV off, no better than no change), and oxynitrides, the interface's own dipole and the other properties are unchecked.", "properties": {"barrier for holes": {"bar": "missed, with an error in a change of 0.63 eV, where 0.5 was allowed and predicting no change gives 1.03", "least_change_taken_as_resolved": "0.65 eV"}}, "failed": {"barrier for electrons": "an error in a change of 1.63 eV, against a bar of 0.50 and 1.60 for predicting no change"}}, "known_limit": "Against 12 measured cases on GaN and SiC, ten of this method's conduction edges were within about 0.8 eV, as often high as low. MgO's was about 3 eV too low, and that of an oxide of Al and Ti 1.5 eV too high. So a change in the barrier for electrons between insulators was no better than predicting none.", "caveats": ["By our own rule, a cell is partly crystallised if its cations' strongest Bragg peak is over half a perfect crystal's. Glassy ones have 0.15 to 0.4 of it, and some lie between.", "The hybrid's gaps of these glasses can miss those of real films by about 2 eV either way. Silica's is 9.9 eV against a measured 8.9 (Afanas'ev and Stesmans, 2000), and MgO's barriers on GaN are 2.3 eV for holes and 0.1 for electrons, against a measured 1.2 and 2.8 (Supardan and colleagues, 2019)."], "quench_ps": 13.8, "partly_crystallised": false, "strongest_bragg_peak_of_the_cations": 0.394, "barriers_ev": {"electrons": 1.519, "holes": 1.274}, "r2scan_gap_at_one_k_point_ev": 2.265, "largest_force_left_ev_angstrom": 0.039, "structure_from_learned_potential": {"lattice_angstrom": [[9.567, 5.524, 0.0], [-9.567, 5.524, 0.0], [0.0, 0.0, 45.597]], "sites_fractional": [["Ga", 0.9914, 0.4921, 0.6154], ["Ga", 0.1655, 0.8354, 0.615], ["Ga", 0.9993, 0.006, 0.6037], ["Ga", 0.1769, 0.3421, 0.6165], ["Ga", 0.3303, 0.6744, 0.6155], ["Ga", 0.3326, 0.1634, 0.6147], ["Ga", 0.5016, 0.5063, 0.6175], ["Ga", 0.6801, 0.8361, 0.6182], ["Ga", 0.5077, 0.0, 0.6144], ["Ga", 0.6538, 0.3282, 0.6166], ["Ga", 0.8287, 0.6614, 0.619], ["Ga", 0.8343, 0.1702, 0.6142], ["N", 0.1578, 0.6652, 0.6012], ["N", 0.3361, 0.9972, 0.601], ["N", 0.1694, 0.1719, 0.6003], ["N", 0.3376, 0.5093, 0.6016], ["N", 0.5082, 0.8321, 0.6021], ["N", 0.4928, 0.336, 0.6012], ["N", 0.6696, 0.6675, 0.6024], ["N", 0.831, 0.0026, 0.5991], ["N", 0.6679, 0.1707, 0.6006], ["N", 0.826, 0.4967, 0.6023], ["N", 0.996, 0.8339, 0.6018], ["N", 0.0058, 0.3342, 0.6011], ["Ga", 0.1654, 0.6657, 0.5586], ["Ga", 0.3341, 0.9995, 0.5584], ["Ga", 0.1703, 0.1708, 0.557], ["Ga", 0.3349, 0.5018, 0.559], ["Ga", 0.5013, 0.8325, 0.5591], ["Ga", 0.4999, 0.3349, 0.5588], ["Ga", 0.667, 0.6667, 0.5595], ["Ga", 0.8291, 0.9997, 0.5566], ["Ga", 0.6665, 0.1678, 0.5583], ["Ga", 0.8318, 0.4992, 0.5593], ["Ga", 0.9989, 0.8296, 0.5577], ["Ga", 0.0014, 0.3338, 0.5586], ["N", 0.0, 0.5, 0.5443], ["N", 0.1667, 0.8333, 0.5443], ["N", 0.0, 0.0, 0.5443], ["N", 0.1667, 0.3333, 0.5443], ["N", 0.3333, 0.6667, 0.5443], ["N", 0.3333, 0.1667, 0.5443], ["N", 0.5, 0.5, 0.5443], ["N", 0.6667, 0.8333, 0.5443], ["N", 0.5, 0.0, 0.5443], ["N", 0.6667, 0.3333, 0.5443], ["N", 0.8333, 0.6667, 0.5443], ["N", 0.8333, 0.1667, 0.5443], ["Ga", 0.0, 0.5, 0.5014], ["Ga", 0.1667, 0.8333, 0.5014], ["Ga", 0.0, 0.0, 0.5014], ["Ga", 0.1667, 0.3333, 0.5014], ["Ga", 0.3333, 0.6667, 0.5014], ["Ga", 0.3333, 0.1667, 0.5014], ["Ga", 0.5, 0.5, 0.5014], ["Ga", 0.6667, 0.8333, 0.5014], ["Ga", 0.5, 0.0, 0.5014], ["Ga", 0.6667, 0.3333, 0.5014], ["Ga", 0.8333, 0.6667, 0.5014], ["Ga", 0.8333, 0.1667, 0.5014], ["N", 0.1667, 0.6667, 0.4874], ["N", 0.3333, 1.0, 0.4874], ["N", 0.1667, 0.1667, 0.4874], ["N", 0.3333, 0.5, 0.4874], ["N", 0.5, 0.8333, 0.4874], ["N", 0.5, 0.3333, 0.4874], ["N", 0.6667, 0.6667, 0.4874], ["N", 0.8333, 1.0, 0.4874], ["N", 0.6667, 0.1667, 0.4874], ["N", 0.8333, 0.5, 0.4874], ["N", 0.0, 0.8333, 0.4874], ["N", 1.0, 0.3333, 0.4874], ["Ga", 0.1667, 0.6667, 0.4445], ["Ga", 0.3333, 1.0, 0.4445], ["Ga", 0.1667, 0.1667, 0.4445], ["Ga", 0.3333, 0.5, 0.4445], ["Ga", 0.5, 0.8333, 0.4445], ["Ga", 0.5, 0.3333, 0.4445], ["Ga", 0.6667, 0.6667, 0.4445], ["Ga", 0.8333, 1.0, 0.4445], ["Ga", 0.6667, 0.1667, 0.4445], ["Ga", 0.8333, 0.5, 0.4445], ["Ga", 0.0, 0.8333, 0.4445], ["Ga", 1.0, 0.3333, 0.4445], ["N", 0.0, 0.5, 0.4304], ["N", 0.1667, 0.8333, 0.4304], ["N", 0.0, 0.0, 0.4304], ["N", 0.1667, 0.3333, 0.4304], ["N", 0.3333, 0.6667, 0.4304], ["N", 0.3333, 0.1667, 0.4304], ["N", 0.5, 0.5, 0.4304], ["N", 0.6667, 0.8333, 0.4304], ["N", 0.5, 0.0, 0.4304], ["N", 0.6667, 0.3333, 0.4304], ["N", 0.8333, 0.6667, 0.4304], ["N", 0.8333, 0.1667, 0.4304], ["Ga", 0.0, 0.5, 0.3875], ["Ga", 0.1667, 0.8333, 0.3875], ["Ga", 0.0, 0.0, 0.3875], ["Ga", 0.1667, 0.3333, 0.3875], ["Ga", 0.3333, 0.6667, 0.3875], ["Ga", 0.3333, 0.1667, 0.3875], ["Ga", 0.5, 0.5, 0.3875], ["Ga", 0.6667, 0.8333, 0.3875], ["Ga", 0.5, 0.0, 0.3875], ["Ga", 0.6667, 0.3333, 0.3875], ["Ga", 0.8333, 0.6667, 0.3875], ["Ga", 0.8333, 0.1667, 0.3875], ["N", 0.1667, 0.6667, 0.3735], ["N", 0.3333, 1.0, 0.3735], ["N", 0.1667, 0.1667, 0.3735], ["N", 0.3333, 0.5, 0.3735], ["N", 0.5, 0.8333, 0.3735], ["N", 0.5, 0.3333, 0.3735], ["N", 0.6667, 0.6667, 0.3735], ["N", 0.8333, 1.0, 0.3735], ["N", 0.6667, 0.1667, 0.3735], ["N", 0.8333, 0.5, 0.3735], ["N", 0.0, 0.8333, 0.3735], ["N", 1.0, 0.3333, 0.3735], ["H", 0.3333, 1.0, 0.3511], ["H", 0.1667, 0.1667, 0.3511], ["H", 0.3333, 0.5, 0.3511], ["H", 0.5, 0.8333, 0.3511], ["H", 0.6667, 0.6667, 0.3511], ["H", 0.6667, 0.1667, 0.3511], ["H", 0.8333, 0.5, 0.3511], ["H", 0.0, 0.8333, 0.3511], ["H", 1.0, 0.3333, 0.3511], ["Ga", 0.0049, 0.5028, 0.9982], ["Ga", 0.1727, 0.8342, 0.9995], ["Ga", 0.9956, 0.0005, 0.003], ["Ga", 0.1675, 0.3353, 0.0014], ["Ga", 0.337, 0.667, 0.9987], ["Ga", 0.325, 0.1609, 0.9984], ["Ga", 0.5052, 0.4973, 0.0002], ["Ga", 0.6709, 0.8317, 0.0044], ["Ga", 0.5029, 0.0009, 0.9997], ["Ga", 0.6659, 0.3325, 0.9989], ["Ga", 0.8424, 0.6709, 0.9989], ["Ga", 0.8368, 0.1745, 0.9981], ["N", 0.1714, 0.6672, 0.0136], ["N", 0.3364, 0.0006, 0.0139], ["N", 0.164, 0.166, 0.0144], ["N", 0.3388, 0.5024, 0.0136], ["N", 0.5017, 0.8327, 0.0137], ["N", 0.4962, 0.3269, 0.0135], ["N", 0.6717, 0.6641, 0.0146], ["N", 0.8324, 0.0056, 0.0152], ["N", 0.6687, 0.1675, 0.0136], ["N", 0.835, 0.5004, 0.0128], ["N", 0.0061, 0.8378, 0.0141], ["N", 0.002, 0.337, 0.0143], ["Ga", 0.1671, 0.6663, 0.0564], ["Ga", 0.3337, 0.0003, 0.0565], ["Ga", 0.1673, 0.167, 0.0572], ["Ga", 0.3344, 0.5008, 0.0566], ["Ga", 0.4991, 0.8331, 0.0569], ["Ga", 0.4996, 0.3318, 0.0564], ["Ga", 0.6675, 0.6651, 0.0573], ["Ga", 0.8337, 0.0022, 0.0577], ["Ga", 0.6673, 0.1668, 0.0564], ["Ga", 0.8336, 0.4997, 0.056], ["Ga", 0.0009, 0.8332, 0.057], ["Ga", 0.9998, 0.3339, 0.0567], ["N", 0.0, 0.5, 0.071], ["N", 0.1667, 0.8333, 0.071], ["N", 0.0, 0.0, 0.071], ["N", 0.1667, 0.3333, 0.071], ["N", 0.3333, 0.6667, 0.071], ["N", 0.3333, 0.1667, 0.071], ["N", 0.5, 0.5, 0.071], ["N", 0.6667, 0.8333, 0.071], ["N", 0.5, 0.0, 0.071], ["N", 0.6667, 0.3333, 0.071], ["N", 0.8333, 0.6667, 0.071], ["N", 0.8333, 0.1667, 0.071], ["Ga", 0.0, 0.5, 0.1139], ["Ga", 0.1667, 0.8333, 0.1139], ["Ga", 0.0, 0.0, 0.1139], ["Ga", 0.1667, 0.3333, 0.1139], ["Ga", 0.3333, 0.6667, 0.1139], ["Ga", 0.3333, 0.1667, 0.1139], ["Ga", 0.5, 0.5, 0.1139], ["Ga", 0.6667, 0.8333, 0.1139], ["Ga", 0.5, 0.0, 0.1139], ["Ga", 0.6667, 0.3333, 0.1139], ["Ga", 0.8333, 0.6667, 0.1139], ["Ga", 0.8333, 0.1667, 0.1139], ["N", 0.1667, 0.6667, 0.128], ["N", 0.3333, 1.0, 0.128], ["N", 0.1667, 0.1667, 0.128], ["N", 0.3333, 0.5, 0.128], ["N", 0.5, 0.8333, 0.128], ["N", 0.5, 0.3333, 0.128], ["N", 0.6667, 0.6667, 0.128], ["N", 0.8333, 1.0, 0.128], ["N", 0.6667, 0.1667, 0.128], ["N", 0.8333, 0.5, 0.128], ["N", 0.0, 0.8333, 0.128], ["N", 1.0, 0.3333, 0.128], ["Ga", 0.1667, 0.6667, 0.1709], ["Ga", 0.3333, 1.0, 0.1709], ["Ga", 0.1667, 0.1667, 0.1709], ["Ga", 0.3333, 0.5, 0.1709], ["Ga", 0.5, 0.8333, 0.1709], ["Ga", 0.5, 0.3333, 0.1709], ["Ga", 0.6667, 0.6667, 0.1709], ["Ga", 0.8333, 1.0, 0.1709], ["Ga", 0.6667, 0.1667, 0.1709], ["Ga", 0.8333, 0.5, 0.1709], ["Ga", 0.0, 0.8333, 0.1709], ["Ga", 1.0, 0.3333, 0.1709], ["N", 0.0, 0.5, 0.1849], ["N", 0.1667, 0.8333, 0.1849], ["N", 0.0, 0.0, 0.1849], ["N", 0.1667, 0.3333, 0.1849], ["N", 0.3333, 0.6667, 0.1849], ["N", 0.3333, 0.1667, 0.1849], ["N", 0.5, 0.5, 0.1849], ["N", 0.6667, 0.8333, 0.1849], ["N", 0.5, 0.0, 0.1849], ["N", 0.6667, 0.3333, 0.1849], ["N", 0.8333, 0.6667, 0.1849], ["N", 0.8333, 0.1667, 0.1849], ["Ga", 0.0, 0.5, 0.2278], ["Ga", 0.1667, 0.8333, 0.2278], ["Ga", 0.0, 0.0, 0.2278], ["Ga", 0.1667, 0.3333, 0.2278], ["Ga", 0.3333, 0.6667, 0.2278], ["Ga", 0.3333, 0.1667, 0.2278], ["Ga", 0.5, 0.5, 0.2278], ["Ga", 0.6667, 0.8333, 0.2278], ["Ga", 0.5, 0.0, 0.2278], ["Ga", 0.6667, 0.3333, 0.2278], ["Ga", 0.8333, 0.6667, 0.2278], ["Ga", 0.8333, 0.1667, 0.2278], ["N", 0.1667, 0.6667, 0.2419], ["N", 0.3333, 1.0, 0.2419], ["N", 0.1667, 0.1667, 0.2419], ["N", 0.3333, 0.5, 0.2419], ["N", 0.5, 0.8333, 0.2419], ["N", 0.5, 0.3333, 0.2419], ["N", 0.6667, 0.6667, 0.2419], ["N", 0.8333, 1.0, 0.2419], ["N", 0.6667, 0.1667, 0.2419], ["N", 0.8333, 0.5, 0.2419], ["N", 0.0, 0.8333, 0.2419], ["N", 1.0, 0.3333, 0.2419], ["H", 0.3333, 1.0, 0.2642], ["H", 0.1667, 0.1667, 0.2642], ["H", 0.3333, 0.5, 0.2642], ["H", 0.5, 0.8333, 0.2642], ["H", 0.6667, 0.6667, 0.2642], ["H", 0.6667, 0.1667, 0.2642], ["H", 0.8333, 0.5, 0.2642], ["H", 0.0, 0.8333, 0.2642], ["H", 1.0, 0.3333, 0.2642], ["O", 0.3551, 0.6715, 0.9565], ["Y", 0.0726, 0.3941, 0.8674], ["Y", 0.9852, 0.9149, 0.6707], ["O", 0.391, 0.8113, 0.8982], ["Y", 0.5177, 0.4227, 0.7526], ["O", 0.563, 0.7584, 0.7042], ["O", 0.5061, 0.9968, 0.9588], ["O", 0.3882, 0.3887, 0.7992], ["O", 0.3556, 0.6425, 0.7735], ["O", 0.4005, 0.1502, 0.891], ["O", 0.5345, 0.6586, 0.9087], ["O", 0.6138, 0.4336, 0.7092], ["O", 0.6495, 0.6514, 0.7537], ["O", 0.8944, 0.2203, 0.8946], ["O", 0.3014, 0.1303, 0.6538], ["O", 0.0465, 0.1659, 0.8461], ["Y", 0.3522, 0.4858, 0.9356], ["O", 0.7985, 0.2087, 0.7926], ["Y", 0.7018, 0.6155, 0.9291], ["O", 0.0696, 0.5641, 0.7699], ["Y", 0.6173, 0.0108, 0.8179], ["O", 0.2997, 0.6918, 0.6547], ["O", 0.1043, 0.2579, 0.7595], ["Y", 0.8443, 0.3688, 0.9308], ["Y", 0.7702, 0.3898, 0.6863], ["Y", 0.548, 0.7873, 0.7527], ["O", 0.1777, 0.3383, 0.9614], ["Y", 0.7245, 0.6694, 0.8017], ["Y", 0.0256, 0.1939, 0.9313], ["O", 0.5197, 0.4942, 0.9597], ["O", 0.3037, 0.116, 0.7136], ["B", 0.7546, 0.1317, 0.8868], ["O", 0.2539, 0.0595, 0.8343], ["O", 0.4261, 0.8363, 0.8355], ["Y", 0.0562, 0.892, 0.9333], ["O", 0.9197, 0.6854, 0.7885], ["Y", 0.4435, 0.2151, 0.8073], ["O", 0.8112, 0.2351, 0.7086], ["Y", 0.2434, 0.1996, 0.8711], ["O", 0.1616, 0.9424, 0.7669], ["Y", 0.195, 0.4754, 0.748], ["O", 0.2085, 0.3532, 0.8996], ["O", 0.018, 0.5145, 0.958], ["Y", 0.0041, 0.2193, 0.8019], ["Y", 0.0656, 0.89, 0.8117], ["O", 0.454, 0.36, 0.8469], ["Y", 0.3598, 0.9913, 0.7463], ["O", 0.5225, 0.9903, 0.654], ["Y", 0.6783, 0.9952, 0.6834], ["O", 0.6003, 0.3049, 0.6553], ["O", 0.8456, 0.6715, 0.6593], ["Y", 0.9459, 0.6554, 0.8729], ["O", 0.6963, 0.834, 0.9633], ["O", 0.656, 0.4414, 0.7941], ["O", 0.917, 0.5736, 0.7104], ["O", 0.8721, 0.7041, 0.9593], ["B", 0.4554, 0.452, 0.825], ["O", 0.7575, 0.8661, 0.6565], ["O", 0.8788, 0.8083, 0.8403], ["O", 0.0467, 0.4199, 0.8195], ["Y", 0.8877, 0.9554, 0.8746], ["Y", 0.3514, 0.9851, 0.6791], ["O", 0.7749, 0.9918, 0.7484], ["Y", 0.0155, 0.2891, 0.6816], ["O", 0.8389, 0.1552, 0.6534], ["O", 0.0271, 0.1059, 0.6939], ["O", 0.1317, 0.7567, 0.8366], ["O", 0.7934, 0.9659, 0.9217], ["Y", 0.0224, 0.7166, 0.7453], ["O", 0.5069, 0.2073, 0.7619], ["Y", 0.4076, 0.312, 0.6828], ["O", 0.1426, 0.8195, 0.8979], ["Y", 0.4719, 0.1528, 0.9366], ["O", 0.8592, 0.2016, 0.9581], ["O", 0.8219, 0.4622, 0.8464], ["O", 0.6584, 0.3217, 0.9582], ["O", 0.5111, 0.5271, 0.6585], ["Y", 0.6229, 0.3178, 0.869], ["B", 0.8139, 0.9326, 0.9492], ["Y", 0.6886, 0.1519, 0.7491], ["O", 0.2708, 0.5573, 0.8522], ["O", 0.179, 0.8276, 0.9593], ["Y", 0.0846, 0.068, 0.7371], ["O", 0.0766, 0.0596, 0.9019], ["Y", 0.0989, 0.6499, 0.6804], ["O", 0.2925, 0.1313, 0.9585], ["Y", 0.1825, 0.6819, 0.9287], ["O", 0.5174, 0.9645, 0.7741], ["O", 0.214, 0.3605, 0.6563], ["Y", 0.3189, 0.9252, 0.8653], ["Y", 0.87, 0.4555, 0.8011], ["O", 0.9616, 0.4561, 0.6555], ["O", 0.8713, 0.7742, 0.9007], ["O", 0.5518, 0.1484, 0.8359], ["Y", 0.3687, 0.5806, 0.6826], ["O", 0.5267, 0.0181, 0.7141], ["O", 0.7364, 0.47, 0.9037], ["Y", 0.2313, 0.6465, 0.8123], ["O", 0.2205, 0.8145, 0.7149], ["O", 0.9495, 0.9943, 0.9606], ["B", 0.8099, 0.9535, 0.7744], ["O", 0.1562, 0.5039, 0.703], ["Y", 0.7088, 0.6649, 0.699], ["Y", 0.5444, 0.8575, 0.9322], ["O", 0.5315, 0.5929, 0.8302], ["O", 0.0253, 0.5231, 0.8973], ["O", 0.1458, 0.8461, 0.6554], ["O", 0.9446, 0.9924, 0.7821], ["O", 0.9342, 0.8401, 0.7148], ["O", 0.7195, 0.0233, 0.8667], ["Y", 0.4669, 0.7012, 0.8655], ["O", 0.3661, 0.439, 0.72], ["O", 0.6618, 0.1662, 0.899], ["O", 0.7031, 0.873, 0.7943]]}, "structure_after_r2scan": {"lattice_angstrom": [[9.567, 5.524, 0.0], [-9.567, 5.524, 0.0], [0.0, 0.0, 45.597]], "sites_fractional": [["Ga", 0.9896, 0.4893, 0.6156], ["Ga", 0.1638, 0.8331, 0.6151], ["Ga", 0.9982, 0.0044, 0.6041], ["Ga", 0.1751, 0.3396, 0.6166], ["Ga", 0.3287, 0.6722, 0.6158], ["Ga", 0.331, 0.1609, 0.6149], ["Ga", 0.5003, 0.504, 0.6177], ["Ga", 0.6783, 0.8336, 0.6183], ["Ga", 0.5064, 0.9982, 0.6147], ["Ga", 0.652, 0.326, 0.6167], ["Ga", 0.8273, 0.6591, 0.6189], ["Ga", 0.8325, 0.1678, 0.6146], ["N", 0.1564, 0.6629, 0.6014], ["N", 0.3348, 0.9951, 0.6011], ["N", 0.1684, 0.1701, 0.6005], ["N", 0.3363, 0.5074, 0.6019], ["N", 0.5064, 0.8301, 0.6022], ["N", 0.4913, 0.3339, 0.6013], ["N", 0.6683, 0.6655, 0.6024], ["N", 0.8296, 0.0006, 0.5993], ["N", 0.6666, 0.1689, 0.6008], ["N", 0.8249, 0.4945, 0.6024], ["N", 0.9947, 0.8322, 0.6018], ["N", 0.0041, 0.3318, 0.6013], ["Ga", 0.1653, 0.6654, 0.5587], ["Ga", 0.3341, 0.9993, 0.5585], ["Ga", 0.1702, 0.1707, 0.5573], ["Ga", 0.3348, 0.5017, 0.5592], ["Ga", 0.5011, 0.8323, 0.5593], ["Ga", 0.4997, 0.3346, 0.5589], ["Ga", 0.6667, 0.6664, 0.5596], ["Ga", 0.8291, 0.9996, 0.5569], ["Ga", 0.6663, 0.1676, 0.5585], ["Ga", 0.8317, 0.499, 0.5594], ["Ga", 0.9988, 0.8295, 0.5579], ["Ga", 0.0012, 0.3335, 0.5588], ["N", 0.0, 0.5, 0.5443], ["N", 0.1667, 0.8333, 0.5443], ["N", 0.0, 0.0, 0.5443], ["N", 0.1667, 0.3333, 0.5443], ["N", 0.3333, 0.6667, 0.5443], ["N", 0.3333, 0.1667, 0.5443], ["N", 0.5, 0.5, 0.5443], ["N", 0.6667, 0.8333, 0.5443], ["N", 0.5, 0.0, 0.5443], ["N", 0.6667, 0.3333, 0.5443], ["N", 0.8333, 0.6667, 0.5443], ["N", 0.8333, 0.1667, 0.5443], ["Ga", 0.0, 0.5, 0.5014], ["Ga", 0.1667, 0.8333, 0.5014], ["Ga", 0.0, 0.0, 0.5014], ["Ga", 0.1667, 0.3333, 0.5014], ["Ga", 0.3333, 0.6667, 0.5014], ["Ga", 0.3333, 0.1667, 0.5014], ["Ga", 0.5, 0.5, 0.5014], ["Ga", 0.6667, 0.8333, 0.5014], ["Ga", 0.5, 0.0, 0.5014], ["Ga", 0.6667, 0.3333, 0.5014], ["Ga", 0.8333, 0.6667, 0.5014], ["Ga", 0.8333, 0.1667, 0.5014], ["N", 0.1667, 0.6667, 0.4874], ["N", 0.3333, 1.0, 0.4874], ["N", 0.1667, 0.1667, 0.4874], ["N", 0.3333, 0.5, 0.4874], ["N", 0.5, 0.8333, 0.4874], ["N", 0.5, 0.3333, 0.4874], ["N", 0.6667, 0.6667, 0.4874], ["N", 0.8333, 1.0, 0.4874], ["N", 0.6667, 0.1667, 0.4874], ["N", 0.8333, 0.5, 0.4874], ["N", 0.0, 0.8333, 0.4874], ["N", 1.0, 0.3333, 0.4874], ["Ga", 0.1667, 0.6667, 0.4445], ["Ga", 0.3333, 1.0, 0.4445], ["Ga", 0.1667, 0.1667, 0.4445], ["Ga", 0.3333, 0.5, 0.4445], ["Ga", 0.5, 0.8333, 0.4445], ["Ga", 0.5, 0.3333, 0.4445], ["Ga", 0.6667, 0.6667, 0.4445], ["Ga", 0.8333, 1.0, 0.4445], ["Ga", 0.6667, 0.1667, 0.4445], ["Ga", 0.8333, 0.5, 0.4445], ["Ga", 0.0, 0.8333, 0.4445], ["Ga", 1.0, 0.3333, 0.4445], ["N", 0.0, 0.5, 0.4304], ["N", 0.1667, 0.8333, 0.4304], ["N", 0.0, 0.0, 0.4304], ["N", 0.1667, 0.3333, 0.4304], ["N", 0.3333, 0.6667, 0.4304], ["N", 0.3333, 0.1667, 0.4304], ["N", 0.5, 0.5, 0.4304], ["N", 0.6667, 0.8333, 0.4304], ["N", 0.5, 0.0, 0.4304], ["N", 0.6667, 0.3333, 0.4304], ["N", 0.8333, 0.6667, 0.4304], ["N", 0.8333, 0.1667, 0.4304], ["Ga", 0.0, 0.5, 0.3875], ["Ga", 0.1667, 0.8333, 0.3875], ["Ga", 0.0, 0.0, 0.3875], ["Ga", 0.1667, 0.3333, 0.3875], ["Ga", 0.3333, 0.6667, 0.3875], ["Ga", 0.3333, 0.1667, 0.3875], ["Ga", 0.5, 0.5, 0.3875], ["Ga", 0.6667, 0.8333, 0.3875], ["Ga", 0.5, 0.0, 0.3875], ["Ga", 0.6667, 0.3333, 0.3875], ["Ga", 0.8333, 0.6667, 0.3875], ["Ga", 0.8333, 0.1667, 0.3875], ["N", 0.1667, 0.6667, 0.3735], ["N", 0.3333, 1.0, 0.3735], ["N", 0.1667, 0.1667, 0.3735], ["N", 0.3333, 0.5, 0.3735], ["N", 0.5, 0.8333, 0.3735], ["N", 0.5, 0.3333, 0.3735], ["N", 0.6667, 0.6667, 0.3735], ["N", 0.8333, 1.0, 0.3735], ["N", 0.6667, 0.1667, 0.3735], ["N", 0.8333, 0.5, 0.3735], ["N", 0.0, 0.8333, 0.3735], ["N", 1.0, 0.3333, 0.3735], ["H", 0.3333, 1.0, 0.3511], ["H", 0.1667, 0.1667, 0.3511], ["H", 0.3333, 0.5, 0.3511], ["H", 0.5, 0.8333, 0.3511], ["H", 0.6667, 0.6667, 0.3511], ["H", 0.6667, 0.1667, 0.3511], ["H", 0.8333, 0.5, 0.3511], ["H", 0.0, 0.8333, 0.3511], ["H", 1.0, 0.3333, 0.3511], ["Ga", 0.0035, 0.5022, 0.9984], ["Ga", 0.1719, 0.8343, 0.9993], ["Ga", 0.9953, 0.9999, 0.0029], ["Ga", 0.1664, 0.3345, 0.0013], ["Ga", 0.336, 0.6662, 0.9987], ["Ga", 0.3268, 0.1626, 0.9987], ["Ga", 0.5046, 0.4972, 0.0003], ["Ga", 0.67, 0.8317, 0.0047], ["Ga", 0.5022, 0.9998, 0.9998], ["Ga", 0.6652, 0.3319, 0.9989], ["Ga", 0.8402, 0.6697, 0.9989], ["Ga", 0.8363, 0.1739, 0.9984], ["N", 0.1709, 0.6672, 0.0135], ["N", 0.3359, 0.0004, 0.0139], ["N", 0.1637, 0.1655, 0.0144], ["N", 0.3379, 0.5017, 0.0136], ["N", 0.5006, 0.8318, 0.0139], ["N", 0.4971, 0.328, 0.0138], ["N", 0.6711, 0.6642, 0.0147], ["N", 0.8326, 0.0053, 0.0153], ["N", 0.6681, 0.1669, 0.0136], ["N", 0.8343, 0.5, 0.0129], ["N", 0.0049, 0.8368, 0.014], ["N", 0.0015, 0.3368, 0.0144], ["Ga", 0.167, 0.6664, 0.0563], ["Ga", 0.3336, 0.0002, 0.0564], ["Ga", 0.1671, 0.1669, 0.0571], ["Ga", 0.3342, 0.5008, 0.0566], ["Ga", 0.4987, 0.8331, 0.057], ["Ga", 0.4997, 0.332, 0.0564], ["Ga", 0.6674, 0.6651, 0.0573], ["Ga", 0.8337, 0.0023, 0.0577], ["Ga", 0.6672, 0.1669, 0.0563], ["Ga", 0.8335, 0.4997, 0.056], ["Ga", 0.0008, 0.8332, 0.0569], ["Ga", 0.9997, 0.334, 0.0567], ["N", 0.0, 0.5, 0.071], ["N", 0.1667, 0.8333, 0.071], ["N", 0.0, 0.0, 0.071], ["N", 0.1667, 0.3333, 0.071], ["N", 0.3333, 0.6667, 0.071], ["N", 0.3333, 0.1667, 0.071], ["N", 0.5, 0.5, 0.071], ["N", 0.6667, 0.8333, 0.071], ["N", 0.5, 0.0, 0.071], ["N", 0.6667, 0.3333, 0.071], ["N", 0.8333, 0.6667, 0.071], ["N", 0.8333, 0.1667, 0.071], ["Ga", 0.0, 0.5, 0.1139], ["Ga", 0.1667, 0.8333, 0.1139], ["Ga", 0.0, 0.0, 0.1139], ["Ga", 0.1667, 0.3333, 0.1139], ["Ga", 0.3333, 0.6667, 0.1139], ["Ga", 0.3333, 0.1667, 0.1139], ["Ga", 0.5, 0.5, 0.1139], ["Ga", 0.6667, 0.8333, 0.1139], ["Ga", 0.5, 0.0, 0.1139], ["Ga", 0.6667, 0.3333, 0.1139], ["Ga", 0.8333, 0.6667, 0.1139], ["Ga", 0.8333, 0.1667, 0.1139], ["N", 0.1667, 0.6667, 0.128], ["N", 0.3333, 1.0, 0.128], ["N", 0.1667, 0.1667, 0.128], ["N", 0.3333, 0.5, 0.128], ["N", 0.5, 0.8333, 0.128], ["N", 0.5, 0.3333, 0.128], ["N", 0.6667, 0.6667, 0.128], ["N", 0.8333, 1.0, 0.128], ["N", 0.6667, 0.1667, 0.128], ["N", 0.8333, 0.5, 0.128], ["N", 0.0, 0.8333, 0.128], ["N", 1.0, 0.3333, 0.128], ["Ga", 0.1667, 0.6667, 0.1709], ["Ga", 0.3333, 1.0, 0.1709], ["Ga", 0.1667, 0.1667, 0.1709], ["Ga", 0.3333, 0.5, 0.1709], ["Ga", 0.5, 0.8333, 0.1709], ["Ga", 0.5, 0.3333, 0.1709], ["Ga", 0.6667, 0.6667, 0.1709], ["Ga", 0.8333, 1.0, 0.1709], ["Ga", 0.6667, 0.1667, 0.1709], ["Ga", 0.8333, 0.5, 0.1709], ["Ga", 0.0, 0.8333, 0.1709], ["Ga", 1.0, 0.3333, 0.1709], ["N", 0.0, 0.5, 0.1849], ["N", 0.1667, 0.8333, 0.1849], ["N", 0.0, 0.0, 0.1849], ["N", 0.1667, 0.3333, 0.1849], ["N", 0.3333, 0.6667, 0.1849], ["N", 0.3333, 0.1667, 0.1849], ["N", 0.5, 0.5, 0.1849], ["N", 0.6667, 0.8333, 0.1849], ["N", 0.5, 0.0, 0.1849], ["N", 0.6667, 0.3333, 0.1849], ["N", 0.8333, 0.6667, 0.1849], ["N", 0.8333, 0.1667, 0.1849], ["Ga", 0.0, 0.5, 0.2278], ["Ga", 0.1667, 0.8333, 0.2278], ["Ga", 0.0, 0.0, 0.2278], ["Ga", 0.1667, 0.3333, 0.2278], ["Ga", 0.3333, 0.6667, 0.2278], ["Ga", 0.3333, 0.1667, 0.2278], ["Ga", 0.5, 0.5, 0.2278], ["Ga", 0.6667, 0.8333, 0.2278], ["Ga", 0.5, 0.0, 0.2278], ["Ga", 0.6667, 0.3333, 0.2278], ["Ga", 0.8333, 0.6667, 0.2278], ["Ga", 0.8333, 0.1667, 0.2278], ["N", 0.1667, 0.6667, 0.2419], ["N", 0.3333, 1.0, 0.2419], ["N", 0.1667, 0.1667, 0.2419], ["N", 0.3333, 0.5, 0.2419], ["N", 0.5, 0.8333, 0.2419], ["N", 0.5, 0.3333, 0.2419], ["N", 0.6667, 0.6667, 0.2419], ["N", 0.8333, 1.0, 0.2419], ["N", 0.6667, 0.1667, 0.2419], ["N", 0.8333, 0.5, 0.2419], ["N", 0.0, 0.8333, 0.2419], ["N", 1.0, 0.3333, 0.2419], ["H", 0.3333, 1.0, 0.2642], ["H", 0.1667, 0.1667, 0.2642], ["H", 0.3333, 0.5, 0.2642], ["H", 0.5, 0.8333, 0.2642], ["H", 0.6667, 0.6667, 0.2642], ["H", 0.6667, 0.1667, 0.2642], ["H", 0.8333, 0.5, 0.2642], ["H", 0.0, 0.8333, 0.2642], ["H", 1.0, 0.3333, 0.2642], ["O", 0.3524, 0.6683, 0.9566], ["Y", 0.0663, 0.3865, 0.867], ["Y", 0.98, 0.9066, 0.6709], ["O", 0.3864, 0.8052, 0.8981], ["Y", 0.5142, 0.4154, 0.7526], ["O", 0.5578, 0.7516, 0.7041], ["O", 0.5032, 0.9908, 0.959], ["O", 0.3837, 0.3807, 0.8], ["O", 0.3506, 0.6344, 0.7735], ["O", 0.3962, 0.143, 0.8911], ["O", 0.5296, 0.6532, 0.9087], ["O", 0.6109, 0.4276, 0.7095], ["O", 0.644, 0.6445, 0.754], ["O", 0.8898, 0.2121, 0.8945], ["O", 0.2993, 0.1261, 0.6539], ["O", 0.0406, 0.157, 0.8462], ["Y", 0.3481, 0.481, 0.9355], ["O", 0.7928, 0.2001, 0.7928], ["Y", 0.6959, 0.6075, 0.9284], ["O", 0.066, 0.5575, 0.7702], ["Y", 0.6115, 0.002, 0.8179], ["O", 0.2968, 0.6863, 0.6551], ["O", 0.1, 0.2486, 0.7596], ["Y", 0.8417, 0.3632, 0.9308], ["Y", 0.7668, 0.383, 0.6865], ["Y", 0.5416, 0.7792, 0.7525], ["O", 0.173, 0.336, 0.9614], ["Y", 0.7202, 0.663, 0.8016], ["Y", 0.023, 0.1886, 0.931], ["O", 0.5171, 0.495, 0.96], ["O", 0.298, 0.1078, 0.7137], ["B", 0.7499, 0.1231, 0.8869], ["O", 0.2471, 0.0508, 0.8346], ["O", 0.4203, 0.8277, 0.8354], ["Y", 0.0459, 0.8811, 0.9325], ["O", 0.9145, 0.6758, 0.7889], ["Y", 0.4362, 0.2057, 0.8075], ["O", 0.8054, 0.2276, 0.7091], ["Y", 0.239, 0.1926, 0.8713], ["O", 0.1553, 0.9337, 0.767], ["Y", 0.1901, 0.4664, 0.7483], ["O", 0.2029, 0.3454, 0.8996], ["O", 0.0132, 0.5119, 0.9583], ["Y", 0.9981, 0.2089, 0.8018], ["Y", 0.0601, 0.8811, 0.8118], ["O", 0.4516, 0.3522, 0.8474], ["Y", 0.3532, 0.9835, 0.7464], ["O", 0.5189, 0.987, 0.6543], ["Y", 0.6741, 0.9899, 0.6838], ["O", 0.5979, 0.3027, 0.6553], ["O", 0.842, 0.6665, 0.6594], ["Y", 0.9417, 0.6461, 0.8726], ["O", 0.6927, 0.8351, 0.9639], ["O", 0.6518, 0.434, 0.7945], ["O", 0.9148, 0.5649, 0.7107], ["O", 0.8642, 0.6992, 0.9592], ["B", 0.4523, 0.4444, 0.8256], ["O", 0.7534, 0.8616, 0.6567], ["O", 0.8738, 0.7998, 0.8402], ["O", 0.044, 0.4105, 0.819], ["Y", 0.8842, 0.9487, 0.8742], ["Y", 0.3467, 0.9788, 0.6793], ["O", 0.7676, 0.9841, 0.7485], ["Y", 0.0111, 0.2826, 0.682], ["O", 0.8339, 0.1514, 0.6538], ["O", 0.0205, 0.0978, 0.6939], ["O", 0.1266, 0.7478, 0.8366], ["O", 0.7924, 0.9591, 0.9216], ["Y", 0.0167, 0.7084, 0.7456], ["O", 0.5008, 0.2, 0.7621], ["Y", 0.4046, 0.3061, 0.6829], ["O", 0.1368, 0.8108, 0.8977], ["Y", 0.4707, 0.1469, 0.9365], ["O", 0.8571, 0.197, 0.9583], ["O", 0.8219, 0.4489, 0.8468], ["O", 0.6568, 0.3181, 0.9584], ["O", 0.5076, 0.5217, 0.6588], ["Y", 0.6183, 0.3077, 0.8689], ["B", 0.8114, 0.9291, 0.9495], ["Y", 0.6815, 0.1436, 0.7494], ["O", 0.266, 0.5498, 0.8525], ["O", 0.175, 0.8263, 0.9591], ["Y", 0.0771, 0.0582, 0.737], ["O", 0.0722, 0.052, 0.9018], ["Y", 0.0959, 0.6438, 0.6807], ["O", 0.3005, 0.1385, 0.9589], ["Y", 0.1792, 0.6776, 0.9287], ["O", 0.5096, 0.9559, 0.7743], ["O", 0.2092, 0.3552, 0.6565], ["Y", 0.3141, 0.9176, 0.8651], ["Y", 0.866, 0.4477, 0.801], ["O", 0.958, 0.4509, 0.6556], ["O", 0.866, 0.765, 0.9003], ["O", 0.5429, 0.1368, 0.8361], ["Y", 0.3635, 0.5729, 0.6828], ["O", 0.521, 0.0092, 0.7145], ["O", 0.7309, 0.4609, 0.9035], ["Y", 0.2267, 0.6381, 0.8121], ["O", 0.214, 0.8076, 0.7151], ["O", 0.9478, 0.9905, 0.9609], ["B", 0.8026, 0.9448, 0.7743], ["O", 0.1517, 0.4966, 0.7034], ["Y", 0.7019, 0.6579, 0.6985], ["Y", 0.5415, 0.8529, 0.9317], ["O", 0.5291, 0.5851, 0.8309], ["O", 0.0219, 0.5156, 0.8977], ["O", 0.1423, 0.8401, 0.6555], ["O", 0.9371, 0.9818, 0.7818], ["O", 0.9286, 0.8316, 0.7148], ["O", 0.7139, 0.0141, 0.867], ["Y", 0.4627, 0.6945, 0.8653], ["O", 0.3615, 0.4315, 0.7203], ["O", 0.6568, 0.1563, 0.8995], ["O", 0.6961, 0.865, 0.7944]]}, "definitions": "The barrier for holes is the channel's valence edge less the insulator's, and that for electrons is the insulator's conduction edge less the channel's. By our own rule, the glass's valence edge passes over one filled level for every 20 anions, which in oxides usually puts it 0.2 to 0.7 eV under the highest, and with nitrogen can put it further. Its conduction edge passes over up to as many empty levels that are spread over fewer than ten atoms.", "run_times": ["r²SCAN and HSE06 on the channel's crystal (4 atoms): 11 s on 16 vCPUs (Intel Xeon).", "melt, quench and vibrations of the glass with PET-MAD, 6 runs (100 atoms): 1,810 to 1,949 s each on 4 vCPUs (AMD EPYC).", "r²SCAN relaxation of the glass in the DFT code, 6 runs (100 atoms): 137 to 576 s each on 16 vCPUs (Intel Xeon).", "levels of the glass in the DFT code, once with HSE06 and twice with dielectric-dependent PBE0, 6 runs (100 atoms): 255 to 721 s each on 16 vCPUs (Intel Xeon).", "melt and quench of the insulator on the channel with PET-MAD, 10 runs (282 atoms): 1,181 to 2,729 s each on 16 vCPUs (AMD EPYC).", "r²SCAN relaxation of the stack in the DFT code, 10 runs (372 atoms): 343 to 1,846 s each on 16 vCPUs (Intel Xeon)."]}